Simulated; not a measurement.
{"formula": "NaCr(SeO4)2", "space_group": "C2/m", "property": "relaxed structure and formation energy", "method": {"name": "r²SCAN", "program": "dft", "known_error": "On oxides and halides in our tests, it missed measured formation enthalpies by 0.07 eV per atom and volumes by 1% on average. Its competing phases and elements may have used any of our builds. Put on one zero, their energies agreed within 0.13 meV per atom in nine of ten, but about one magnetic run in fifty ended in another state."}, "notes": ["The hull is built from a list of measured and predicted phases of these elements, in the same method. Most of those were relaxed by a learned potential and then loosely by DFT, which in a few left the potential's cell as it was.", "In our tests the cohesive energies of 22 transition metals missed by 0.4 eV per atom on average, and a compound carries its elements' errors in proportion.", "A label such as O1 counts that element's sites, in the structure's order.", "Through its 6 O, Na shares edges with 2 Cr, and corners with 6 Se. Through its 6 O, Cr shares edges with 2 Na, and corners with 6 Se. Through its 4 O, Se shares corners with 3 Na and 3 Cr.", "Our list of phases has no other structure of this formula, so none was compared.", "Its gap is called direct or indirect in the zone of the magnetic cell, which is twice as large as the crystal's primitive cell and folds its bands.", "r²SCAN can choose the wrong magnetic order, or give one to a crystal that really has none."], "caution": "Some of these results are doubtful; see the notes after them.", "structure": {"cell": {"a": 8.169, "b": 5.408, "c": 7.089, "beta": 91.93}, "sites": [["Na", "2a", 0, 0, 0], ["Cr", "2c", 0, 0, 0.5], ["Se", "4i", 0.3637, 0, 0.7198], ["O", "4i", 0.2382, 0, 0.5324], ["O", "4i", 0.2841, 0, 0.9237], ["O", "8j", 0.0159, 0.2515, 0.296]], "relaxed_in": "r²SCAN", "before_relaxation": {"source": "a calculated one from the Open Quantum Materials Database", "space_group": "C2/m", "cell": {"a": 7.931, "b": 5.364, "c": 6.862, "beta": 92.64}, "sites": [["Na", "2a", 0, 0, 0], ["Cr", "2c", 0, 0, 0.5], ["Se", "4i", 0.3715, 0, 0.7311], ["O", "4i", 0.2483, 0, 0.5263], ["O", "4i", 0.2899, 0, 0.9441], ["O", "8j", 0.0023, 0.2479, 0.2831]]}}, "values": {"formation_energy_eV_per_atom": -1.271, "energy_above_hull_meV_per_atom": 0, "cohesive_energy_eV_per_atom": 3.97, "band_gap_eV": 2.69, "gap_is_direct": false, "least_direct_gap_eV": 2.71, "density_g_per_cm3": 3.83, "volume_Å3_per_atom": 13.04, "magnetic_order": "antiferromagnetic", "kind_of_order_is_decided_in_this_method": true, "net_moment_μB_per_formula_unit": 0.0, "dimensions_of_bonding": 3, "is_polar": false, "nearest_neighbours_Å": {"Se–O": 1.6, "Cr–O": 1.95, "Na–O": 2.4}, "neighbours": {"Na": "6 O (2 at 2.40 and 4 at 2.50 Å)", "Cr": "6 O (2 at 1.95 and 4 at 1.99 Å) [CrO₆ octahedron, angles 86 to 94°]", "Se": "4 O (1 at 1.60, 1 at 1.65 and 2 at 1.67 Å) [SeO₄ tetrahedron, angles 107 to 118°]", "O1": "1 Se at 1.65 Å and 1 Cr at 1.95 Å (Se–O–Cr 133°)", "O2": "1 Se at 1.60 Å and 1 Na at 2.40 Å", "O3": "1 Se at 1.67 Å, 1 Cr at 1.99 Å (Se–O–Cr 131°) and 1 Na at 2.50 Å"}, "shortest_distances_of_other_pairs_Å": {"Na–Cr": 3.54}, "lowest_mixture_of_other_formulas": [{"formula": "Cr(SeO3)2", "space_group": "P2_1/c", "share_of_atoms": 0.429, "formation_energy_eV_per_atom": -1.22, "structure_is_by_analogy": true}, {"formula": "Na2Se2O7", "space_group": "P-1", "share_of_atoms": 0.393, "formation_energy_eV_per_atom": -1.155, "structure_is_from": "the Materials Project"}, {"formula": "NaCr3O8", "space_group": "C2/m", "share_of_atoms": 0.143, "formation_energy_eV_per_atom": -2.023, "structure_is_from": "the Materials Project"}, {"formula": "O2", "space_group": "C2/m", "share_of_atoms": 0.036, "formation_energy_eV_per_atom": -0.028, "structure_is_from": "the Materials Project"}], "energy_above_that_mixture_meV_per_atom": -5}, "notes_on_the_results": {"notes": ["DFT reaches this structure both by itself and after a learned potential has taken the relaxation's first steps. No distortion of lower symmetry was looked for, except any that an order of spins or orbitals brings, so the crystal may be unstable against one.", "The formation energy is relative to bcc Na, antiferromagnetic bcc Cr, trigonal Se and O₂ molecules.", "The relaxed crystal is itself among the listed phases, one from OQMD.", "Without a U, the gap in r²SCAN of a compound with moments on an open d shell can be several times too narrow."]}, "run_times": {"relaxation_and_ground_state": ["The learned potential PET-OMat, first guess at the structure, which DFT may not use (12 atoms): 10 s on 4 vCPUs (AMD EPYC).", "r²SCAN single point, 11 runs: from 4 s (12 atoms, 48 k-points, spin-polarised, light settings) to 17 s (24 atoms, 25 k-points, spin-polarised, light settings) on 4 vCPUs, summing to 2.0 min.", "r²SCAN single point, 5 runs (spin-polarised): from 6 s (12 atoms, 288 k-points) to 13 s (12 atoms, 240 k-points) on 16 vCPUs, summing to 47 s.", "r²SCAN relaxation, 2 runs (12 atoms, spin-polarised): 7 s (64 k-points, 9 steps) and 10 s (48 k-points, 7 steps) on 16 vCPUs.", "r²SCAN single point with band energies, 3 runs (24 atoms, 144 k-points, spin-polarised): from 30 s (bands at 15 k-points) to 62 s (bands at 134 k-points) on 16 vCPUs (Intel Xeon), summing to 2.1 min.", "Together these used 59 vCPU-minutes."]}}